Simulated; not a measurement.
{"formula": "NiMn3Sn2(PO4)6", "space_group": "P1", "property": "band gap", "method": {"name": "HSE06, without phonons or spin–orbit coupling, but for the values that name the coupling", "program": "dft", "known_error": "In our tests on 44 magnetic insulators of 3d metals, HSE06 missed the measured gap, mostly an edge of absorption, by 0.7 eV on average, and was usually too wide."}, "notes": ["Whether the gap is direct is judged in the zone of the magnetic cell, which is twice as large as the crystal's primitive cell and folds its bands.", "HSE06 can hold up moments and open a false gap in a compound that is really a metal, as many with one d electron or a mixed valence are.", "That is with the moments along c, and is only an estimate, since a magnet's band edges may be other states in the two methods.", "The remaining notes are on the crystal's structure and ground state.", "r²SCAN+U can choose the wrong magnetic order, or give one to a crystal that really has none.", "With a U, an order of the d orbitals can distort a crystal far more than it really does."], "caution": "The crystal's structure or ground state is in some doubt; see the notes after the results.", "values": {"band_gap_eV": 1.52, "gap_type": "indirect, but nearly direct", "least_direct_gap_eV": 1.54, "band_gap_with_spin_orbit_eV": 1.52, "sizes_of_the_largest_moments_within_atomic_spheres_μB": {"Mn": 4.08, "Ni": 1.73}}, "structure": {"cell": {"a": 8.301, "b": 8.436, "c": 8.547, "alpha": 61.14, "beta": 62.31, "gamma": 62.08}, "sites": [["Ni", "1a", 0, 0, 0], ["Mn", "1a", 0.3121, 0.2892, 0.2994], ["Mn", "1a", 0.5038, 0.4938, 0.4952], ["Mn", "1a", 0.7977, 0.793, 0.7981], ["Sn", "1a", 0.1506, 0.1449, 0.1477], ["Sn", "1a", 0.6505, 0.6431, 0.6471], ["P", "1a", 0.1026, 0.6904, 0.3919], ["P", "1a", 0.1946, 0.6031, 0.8989], ["P", "1a", 0.399, 0.0907, 0.7008], ["P", "1a", 0.6011, 0.8896, 0.1983], ["P", "1a", 0.7059, 0.3923, 0.0878], ["P", "1a", 0.8995, 0.1907, 0.5991], ["O", "1a", 0.0444, 0.2077, 0.3971], ["O", "1a", 0.0478, 0.6488, 0.812], ["O", "1a", 0.088, 0.8965, 0.2451], ["O", "1a", 0.1378, 0.5454, 0.319], ["O", "1a", 0.1558, 0.751, 0.9698], ["O", "1a", 0.2066, 0.3968, 0.0465], ["O", "1a", 0.2553, 0.0741, 0.9023], ["O", "1a", 0.2568, 0.6423, 0.4715], ["O", "1a", 0.33, 0.1074, 0.559], ["O", "1a", 0.3956, 0.042, 0.2162], ["O", "1a", 0.4021, 0.5801, 0.7508], ["O", "1a", 0.4696, 0.2529, 0.6446], ["O", "1a", 0.5617, 0.3254, 0.0999], ["O", "1a", 0.5641, 0.889, 0.7207], ["O", "1a", 0.5763, 0.7295, 0.4046], ["O", "1a", 0.6396, 0.8151, 0.0534], ["O", "1a", 0.6581, 0.457, 0.2435], ["O", "1a", 0.7308, 0.5553, 0.8855], ["O", "1a", 0.7357, 0.3954, 0.5767], ["O", "1a", 0.7507, 0.9566, 0.1747], ["O", "1a", 0.8218, 0.0366, 0.6483], ["O", "1a", 0.8976, 0.7103, 0.5422], ["O", "1a", 0.9112, 0.2413, 0.071], ["O", "1a", 0.9656, 0.1669, 0.7463]], "relaxed_in": "r²SCAN+U (U = 2.4 eV on Ni and 1.7 eV on Mn)", "starting_structure": "a calculated one from the Alexandria database"}, "ground_state": {"method": "r²SCAN+U", "program": "dft", "energy_above_hull_meV_per_atom": 109, "band_gap_eV": 0.38, "band_gap_with_spin_orbit_eV": 0.38, "magnetic_order": "antiferromagnetic"}, "notes_on_the_results": {"notes": ["Spin–orbit coupling doesn't change the gap in r²SCAN+U on this structure, and so is taken not to change HSE06's.", "The remaining notes are on the crystal's structure and ground state.", "The crystal's relaxation began in space group R3 with 36 atoms in the primitive cell, and didn't keep that symmetry."]}, "run_times": {"this_property": ["HSE06 single point with band energies (72 atoms, 6 k-points, bands at 7 k-points, spin-polarised): 3.0 min on 32 vCPUs (AMD EPYC)."]}}